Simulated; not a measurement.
{"formula": "RuRh3Al4", "space_group": "Pmmm", "property": "Bader charges", "method": {"name": "r²SCAN, with Bader's analysis of the density", "program": "our DFT code", "known_error": "In our tests on over 100 crystals, our DFT code's and VASP's mean charges of an element differed by 0.01 e in the median, and by about 0.3 e at most, in perchlorates, where our DFT code's match a calculation with all the electrons."}, "notes": ["Sites are numbered by element in the order of the structure's list, and are given only where an element's atoms differ by 0.05 e or more.", "A Bader charge is not an oxidation state: in a salt it's usually smaller, and in an alloy it also counts how the atoms share the space.", "Our own script averages the atoms' charges, and gives any maximum of the density on a bond between two like atoms of a non-metal or metalloid to those atoms.", "Electrons between the atoms, as in an electride, count as an atom's unless the density has a maximum there."], "structure": {"cell": {"a": 2.985, "b": 4.201, "c": 8.408}, "sites": [["Ru", "1a", 0, 0, 0], ["Rh", "1c", 0, 0, 0.5], ["Rh", "2r", 0, 0.5, 0.254], ["Al", "1f", 0.5, 0.5, 0], ["Al", "1h", 0.5, 0.5, 0.5], ["Al", "2s", 0.5, 0, 0.2454]], "relaxed_in": "r²SCAN", "starting_structure": "a calculated one from the Alexandria database"}, "values": {"mean_charges_e": {"Ru": -2.31, "Rh": -2.02, "Al": 2.1}, "charges_of_unlike_sites_e": {"Rh1": -1.97, "Rh2": -2.05}, "mean_basin_volumes_Å3": {"Ru": 22.2, "Rh": 21.2, "Al": 4.9}}, "ground_state": {"method": "r²SCAN", "program": "our DFT code", "energy_above_hull_meV_per_atom": 0, "magnetic_order": "none"}, "run_times": {"this_property": ["Our DFT code, r²SCAN single point with Bader charges (8 atoms, 840 k-points): 28 s on 4 vCPUs (AMD EPYC)."]}}